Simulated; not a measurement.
{"formula": "C22H18CoN2O10", "space_group": "P-1", "property": "band gap and magnetic moments under pressure", "method": {"name": "r²SCAN+rVV10, from cells of slightly less and more volume with the shape and atoms relaxed, at 0 K", "program": "dft", "known_error": "In our tests of r²SCAN on nine mostly stiff crystals without moments, the gap's dE/d ln V was on average 1.0 eV from the measured one and its dE/dP 7 meV per GPa, though a soft crystal's error per GPa can be many times that, and those tests say nothing of a magnet's slopes."}, "notes": ["Its molecules, chains or layers are only weakly bound to one another, so the modulus, and any slope per GPa, is rough.", "The remaining notes are on the crystal's structure and ground state.", "Without a U, the gap in r²SCAN+rVV10 of a compound with moments on an open d shell can be several times too narrow.", "r²SCAN+rVV10 can choose the wrong magnetic order, or give one to a crystal that really has none."], "caution": "The crystal's structure or ground state is in some doubt; see the notes after the results.", "values": {"gap_slope_with_pressure_meV_per_GPa": -124, "gap_slope_with_log_volume_eV": 2.49, "least_direct_gap_slope_with_log_volume_eV": 2.77, "log_moment_slope_with_log_volume": 0.04, "hydrostatic_bulk_modulus_GPa": 20.1}, "structure": {"cell": {"a": 6.819, "b": 8.277, "c": 8.916, "alpha": 104.71, "beta": 90.8, "gamma": 103.54}, "sites": [["N", "2i", 0.028, 0.8465, 0.153], ["H", "2i", 0.0715, 0.6732, 0.6242], ["H", "2i", 0.1131, 0.388, 0.9968], ["H", "2i", 0.1232, 0.554, 0.8029], ["H", "2i", 0.156, 0.0665, 0.3231], ["H", "2i", 0.1765, 0.9205, 0.5302], ["H", "2i", 0.3138, 0.863, 0.8867], ["H", "2i", 0.3081, 0.0237, 0.8248], ["H", "2i", 0.4292, 0.1843, 0.4366], ["H", "2i", 0.4458, 0.6626, 0.049], ["Co", "1a", 0, 0, 0], ["C", "2i", 0.0265, 0.5856, 0.509], ["C", "2i", 0.0278, 0.6683, 0.3836], ["C", "2i", 0.0489, 0.325, 0.8789], ["C", "2i", 0.0531, 0.417, 0.7693], ["C", "2i", 0.1038, 0.9282, 0.2992], ["C", "2i", 0.1099, 0.8459, 0.4152], ["C", "2i", 0.3863, 0.2872, 0.1799], ["C", "2i", 0.4491, 0.4028, 0.343], ["C", "2i", 0.4576, 0.3232, 0.4619], ["C", "2i", 0.4948, 0.5835, 0.383], ["C", "2i", 0.4965, 0.315, 0.7335], ["O", "2i", 0.2006, 0.2219, 0.1497], ["O", "2i", 0.2236, 0.9305, 0.8614], ["O", "2i", 0.4185, 0.5933, 0.1287], ["O", "2i", 0.4139, 0.1608, 0.7023], ["O", "2i", 0.4762, 0.7415, 0.9096]], "relaxed_in": "r²SCAN+rVV10", "starting_structure": "a measured one from the Crystallography Open Database"}, "ground_state": {"method": "r²SCAN+rVV10", "program": "dft", "energy_above_hull_meV_per_atom": 185, "band_gap_eV": 1.42, "magnetic_order": "ferromagnetic", "kind_of_order_is_decided_in_this_method": false}, "notes_on_the_results": {"notes": ["With 2% less and more volume (steps of 0.02 in ln V), and the shape and atoms relaxed, in the same magnetic order, the pressure changes by +0.42 and −0.38 GPa, which is a bulk modulus of 20.1 GPa. Each 1% of volume changes a by −0.06%, b by 0.86% and c by 0.11%, and the angles too.", "The r²SCAN+rVV10 gap changes by −49 meV when squeezed and by +51 meV when stretched, so dE/d ln V is 2.49 eV and dE/dP is −124.1 meV per GPa.", "The least direct gap changes by −55 meV when squeezed and by +56 meV when stretched, so its dE/d ln V is 2.77 eV and its dE/dP is −138.2 meV per GPa.", "The integral of the spin density's size, which is 0.06 μB per atom, changes by −0.09% when squeezed and by +0.07% when stretched, so d ln m/d ln V is 0.04. The net moment doesn't change.", "The remaining notes are on the crystal's structure and ground state.", "The magnetic order is undecided, since the lowest states are too close to rank with confidence."]}, "run_times": {"this_property": ["r²SCAN+rVV10 relaxation in a fixed cell, 11 runs (53 atoms, 96 k-points, spin-polarised): from 91 s (1 step) to 4.5 min (9 steps) on 16 vCPUs (AMD EPYC), summing to 42 min.", "r²SCAN+rVV10 single point with band energies, 3 runs (53 atoms, 96 k-points, spin-polarised): from 49 s (bands at 51 k-points) to 69 s (bands at 82 k-points) on 16 vCPUs (AMD EPYC), summing to 3.1 min.", "Together these used 12 vCPU-hours."]}}